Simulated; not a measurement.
{"material": "Ca(001) on MoB(112) (α-MoB structure)", "family": "metal films on borides", "design": {"metal": "Ca(001)", "substrate": "MoB(112)"}, "interface": "Ca(001) on MoB(112) (α-MoB structure)", "metal_structure": "fcc", "model": "A clean film on a clean face, at 0 K. It is strained to a common cell with at least six of its atoms to a layer, and never to a smaller one or a multiple of that, even where the two lattices match, so it usually meets the face at many different sites. The work of adhesion is the work to part them, or twice the metal's surface energy if that is less. The contact angle follows from it by the Young–Dupré equation.", "method": "r²SCAN+rVV10 with PAW at 450 eV, in the DFT code. The learned potential PET-MAD searched for the face's reconstruction and the film's placing, and DFT relaxed the lowest that it found, with the ceramic's lower half held and the film's outer layers rigid. There is no dipole correction. Each material's crystal and surface energy, and an insulator's band edges, were calculated once beforehand, and aren't among this design's timed runs.", "check_against_measurements": {"summary": "The work of adhesion was compared with published wetting, mostly read at second hand (Samsonov 1973, Passerone 2006 and 2007, and others). Nearly all is of liquid drops, whose works were divided by 0.78, the median ratio of the liquids' measured tensions to the calculated surface energies. On 18 pairs, changes were 1.21 J/m² off, against 1.36 for predicting none. All 18 were calculated to wet fully, though 13 were measured at over 90°, perhaps on oxidised faces. Each value is then twice the metal's surface energy, whatever the substrate. With one disputed pair, Cu on TiB₂, the method is no better than predicting no change. The height is unchecked. Those pairs are all on TiB₂, ZrB₂ and HfB₂, so the other borides are unchecked, as are films of Sb, Bi and compounds.", "properties": {"work of adhesion": {"bar": "missed, with an error in a change of 1.21 J/m² where at most 0.45 was allowed, and 55% of signs right where 80% were needed", "least_change_taken_as_resolved": "1.3 J/m²"}}}, "known_limit": "The work to part is the strained film's, while the metal's surface energy is the unstrained one. The contact angle, the cap on the work of adhesion and any interface energy therefore mix the two, and may be biased where the strain changes the film's area by over 5%, as it does in this cell. The size of that bias wasn't calculated.", "warnings": ["To fit the cell, the film is strained by over 7% in one direction, far more than a thick film would hold. The work to part is that strained film's, while the metal's surface energy, which sets the contact angle and caps the work of adhesion, is the unstrained one."], "caution": "Some of these results are doubtful; see the notes after them.", "work_of_adhesion_J_per_m2": 1.1, "work_to_part_J_per_m2": 2.31, "work_to_part_before_sides_relax_J_per_m2": 2.51, "work_to_part_by_PET_MAD_J_per_m2": 2.13, "given_back_as_sides_relax_J_per_m2": {"film": 0.13, "ceramic": 0.08}, "contact_angle_degrees": 0, "metal_surface_energy_J_per_m2": 0.55, "ceramic_surface_energy_mean_of_both_faces_J_per_m2": 3.06, "first_layer_above_highest_ceramic_atom_angstrom": 2.19, "first_layer_to_nearest_ceramic_atom": {"Ca–B": {"least_angstrom": 2.49, "mean_angstrom": 2.68, "film_atoms": 8, "film_atoms_near_the_least": 7, "near_means_within_angstrom": 0.35}, "Ca–Mo": {"least_angstrom": 2.97, "mean_angstrom": 3.16, "film_atoms": 8, "film_atoms_near_the_least": 6, "near_means_within_angstrom": 0.35}}, "in_the_top_angstrom_of_a_cell_of_the_bare_face": "4 B and 4 Mo", "area_angstrom2": 115.5, "film_principal_strains": [0.0392, -0.0977], "angle_as_laid_between_film_shortest_in_plane_bond_and_face_shortest_repeat_degrees": 33.5, "k_mesh": [3, 2, 1], "crystals": ["MoB is indexed in I41/amd, with a = 3.111 Å, c = 16.931 Å, as DFT relaxed it. It started from the Crystallography Open Database's entry 9008953, which PET-MAD relaxed first."], "structure_relaxed_by_PET_MAD": {"cell_angstrom": [[0.0, 8.747, 0.0], [-13.201, 0.0, 0.0], [0.0, 0.0, 29.252]], "elements": ["B", "B", "B", "B", "B", "B", "Mo", "Mo", "Mo", "Mo", "Mo", "Mo", "Mo", "Mo", "Mo", "Mo", "Mo", "Mo", "B", "B", "B", "B", "B", "B", "B", "B", "B", "B", "B", "B", "Mo", "Mo", "Mo", "Mo", "Mo", "Mo", "Mo", "Mo", "Mo", "Mo", "Mo", "Mo", "B", "B", "B", "B", "B", "B", "B", "B", "B", "B", "B", "B", "Mo", "Mo", "Mo", "Mo", "Mo", "Mo", "Mo", "Mo", "Mo", "Mo", "Mo", "Mo", "B", "B", "B", "B", "B", "B", "B", "B", "B", "B", "B", "B", "Mo", "Mo", "Mo", "Mo", "Mo", "Mo", "Mo", "Mo", "Mo", "Mo", "Mo", "Mo", "B", "B", "B", "B", "B", "B", "Ca", "Ca", "Ca", "Ca", "Ca", "Ca", "Ca", "Ca", "Ca", "Ca", "Ca", "Ca", "Ca", "Ca", "Ca", "Ca", "Ca", "Ca", "Ca", "Ca", "Ca", "Ca", "Ca", "Ca", "Ca", "Ca", "Ca", "Ca", "Ca", "Ca", "Ca", "Ca"], "positions_angstrom": [[-5.514, 6.449, 5.5], [-1.114, 6.449, 5.5], [-9.914, 6.449, 5.5], [-8.788, 2.076, 5.5], [-4.388, 2.076, 5.5], [-13.188, 2.076, 5.5], [-6.59, 2.667, 5.799], [-2.19, 2.667, 5.799], [-10.99, 2.667, 5.799], [-7.711, 7.04, 5.798], [-3.31, 7.04, 5.798], [-12.111, 7.04, 5.798], [-5.507, 0.04, 6.126], [-1.107, 0.04, 6.126], [-9.907, 0.04, 6.126], [-8.794, 4.414, 6.125], [-4.393, 4.414, 6.125], [-13.194, 4.414, 6.125], [-6.572, 5.077, 5.868], [-2.172, 5.077, 5.868], [-10.972, 5.077, 5.868], [-7.728, 0.704, 5.869], [-3.328, 0.704, 5.869], [-12.128, 0.704, 5.869], [-7.706, 5.819, 7.602], [-3.306, 5.819, 7.602], [-12.106, 5.819, 7.602], [-6.595, 1.445, 7.602], [-2.195, 1.445, 7.602], [-10.996, 1.445, 7.602], [-8.774, 2.12, 7.812], [-4.374, 2.12, 7.812], [-13.174, 2.12, 7.812], [-5.528, 6.493, 7.812], [-1.127, 6.493, 7.812], [-9.928, 6.493, 7.812], [-7.7, 8.232, 8.207], [-3.3, 8.232, 8.207], [-12.1, 8.232, 8.207], [-6.6, 3.859, 8.207], [-2.2, 3.859, 8.207], [-11.0, 3.859, 8.207], [-8.8, 4.54, 8.384], [-4.4, 4.54, 8.384], [0.0, 4.54, 8.384], [-5.5, 0.167, 8.384], [-1.1, 0.167, 8.384], [-9.9, 0.167, 8.384], [-5.507, 5.257, 9.754], [-1.104, 5.272, 9.773], [-9.91, 5.257, 9.76], [-8.794, 0.883, 9.76], [-4.39, 0.883, 9.753], [0.003, 0.895, 9.778], [-6.585, 1.579, 9.931], [-2.189, 1.584, 9.926], [-10.989, 1.58, 9.928], [-7.717, 5.951, 9.934], [-3.314, 5.959, 9.933], [-12.113, 5.964, 9.936], [-5.53, 7.667, 10.315], [-1.115, 7.689, 10.322], [-9.923, 7.683, 10.339], [-8.769, 3.294, 10.308], [-4.372, 3.31, 10.327], [-13.184, 3.312, 10.303], [-6.594, 3.987, 10.511], [-2.197, 4.01, 10.521], [-10.997, 3.98, 10.5], [-7.705, 8.368, 10.532], [-3.312, 8.352, 10.502], [-12.102, 8.388, 10.547], [-7.727, 4.716, 12.188], [-3.335, 4.762, 12.135], [-12.134, 4.79, 12.309], [-6.578, 0.328, 12.112], [-2.176, 0.446, 12.342], [-10.981, 0.371, 12.101], [-8.776, 1.047, 12.011], [-4.392, 1.033, 11.97], [-13.188, 1.066, 12.048], [-5.53, 5.405, 11.994], [-1.119, 5.446, 12.036], [-9.918, 5.396, 11.984], [-7.721, 7.097, 12.35], [-3.313, 7.19, 12.359], [-12.121, 7.146, 12.401], [-6.57, 2.726, 12.332], [-2.166, 2.817, 12.352], [-10.988, 2.813, 12.343], [-8.798, 3.356, 12.595], [-4.365, 3.364, 12.664], [-13.179, 3.391, 12.541], [-5.518, 7.712, 12.619], [-1.129, 7.797, 12.59], [-9.927, 7.754, 12.675], [-10.744, 9.614, 14.714], [-6.687, 8.661, 14.78], [-7.59, 12.553, 14.851], [-13.105, 12.639, 14.956], [-14.046, 7.468, 15.086], [-10.073, 14.954, 14.926], [-16.492, 10.206, 14.812], [-17.126, 13.886, 14.73], [-10.332, 12.346, 17.983], [-8.718, 9.089, 18.095], [-7.044, 5.856, 18.03], [-15.266, 13.43, 18.104], [-13.633, 10.136, 18.026], [-11.966, 6.864, 18.175], [-18.615, 11.275, 18.0], [-16.955, 7.941, 18.0], [-11.168, 9.628, 20.978], [-9.518, 6.348, 20.978], [-7.868, 11.815, 20.978], [-16.118, 10.721, 20.978], [-14.468, 7.441, 20.978], [-12.818, 12.908, 20.978], [-19.418, 8.535, 20.978], [-17.768, 14.001, 20.978], [-10.343, 12.361, 23.752], [-8.692, 9.081, 23.752], [-7.042, 5.801, 23.752], [-15.293, 13.455, 23.752], [-13.643, 10.175, 23.752], [-11.993, 6.895, 23.752], [-18.593, 11.268, 23.752], [-16.943, 7.988, 23.752]]}, "structure_relaxed_by_DFT": {"cell_angstrom": [[0.0, 8.747, 0.0], [-13.201, 0.0, 0.0], [0.0, 0.0, 29.252]], "elements": ["B", "B", "B", "B", "B", "B", "Mo", "Mo", "Mo", "Mo", "Mo", "Mo", "Mo", "Mo", "Mo", "Mo", "Mo", "Mo", "B", "B", "B", "B", "B", "B", "B", "B", "B", "B", "B", "B", "Mo", "Mo", "Mo", "Mo", "Mo", "Mo", "Mo", "Mo", "Mo", "Mo", "Mo", "Mo", "B", "B", "B", "B", "B", "B", "B", "B", "B", "B", "B", "B", "Mo", "Mo", "Mo", "Mo", "Mo", "Mo", "Mo", "Mo", "Mo", "Mo", "Mo", "Mo", "B", "B", "B", "B", "B", "B", "B", "B", "B", "B", "B", "B", "Mo", "Mo", "Mo", "Mo", "Mo", "Mo", "Mo", "Mo", "Mo", "Mo", "Mo", "Mo", "B", "B", "B", "B", "B", "B", "Ca", "Ca", "Ca", "Ca", "Ca", "Ca", "Ca", "Ca", "Ca", "Ca", "Ca", "Ca", "Ca", "Ca", "Ca", "Ca", "Ca", "Ca", "Ca", "Ca", "Ca", "Ca", "Ca", "Ca", "Ca", "Ca", "Ca", "Ca", "Ca", "Ca", "Ca", "Ca"], "positions_angstrom": [[-5.514, 6.449, 5.5], [-1.114, 6.449, 5.5], [-9.914, 6.449, 5.5], [-8.788, 2.076, 5.5], [-4.388, 2.076, 5.5], [-13.188, 2.076, 5.5], [-6.59, 2.667, 5.799], [-2.19, 2.667, 5.799], [-10.99, 2.667, 5.799], [-7.711, 7.04, 5.798], [-3.31, 7.04, 5.798], [-12.111, 7.04, 5.798], [-5.507, 0.04, 6.126], [-1.107, 0.04, 6.126], [-9.907, 0.04, 6.126], [-8.794, 4.414, 6.125], [-4.393, 4.414, 6.125], [-13.194, 4.414, 6.125], [-6.572, 5.077, 5.868], [-2.172, 5.077, 5.868], [-10.972, 5.077, 5.868], [-7.728, 0.704, 5.869], [-3.328, 0.704, 5.869], [-12.128, 0.704, 5.869], [-7.706, 5.819, 7.602], [-3.306, 5.819, 7.602], [-12.106, 5.819, 7.602], [-6.595, 1.445, 7.602], [-2.195, 1.445, 7.602], [-10.996, 1.445, 7.602], [-8.774, 2.12, 7.812], [-4.374, 2.12, 7.812], [-13.174, 2.12, 7.812], [-5.528, 6.493, 7.812], [-1.127, 6.493, 7.812], [-9.928, 6.493, 7.812], [-7.7, 8.232, 8.207], [-3.3, 8.232, 8.207], [-12.1, 8.232, 8.207], [-6.6, 3.859, 8.207], [-2.2, 3.859, 8.207], [-11.0, 3.859, 8.207], [-8.8, 4.54, 8.384], [-4.4, 4.54, 8.384], [0.0, 4.54, 8.384], [-5.5, 0.167, 8.384], [-1.1, 0.167, 8.384], [-9.9, 0.167, 8.384], [-5.512, 5.258, 9.756], [-1.104, 5.279, 9.779], [-9.914, 5.262, 9.76], [-8.789, 0.884, 9.761], [-4.385, 0.884, 9.754], [0.004, 0.9, 9.778], [-6.578, 1.57, 9.913], [-2.189, 1.581, 9.906], [-10.982, 1.578, 9.91], [-7.722, 5.946, 9.918], [-3.32, 5.956, 9.914], [-12.112, 5.961, 9.91], [-5.533, 7.663, 10.303], [-1.12, 7.689, 10.312], [-9.927, 7.681, 10.333], [-8.762, 3.29, 10.296], [-4.368, 3.309, 10.32], [-13.175, 3.317, 10.297], [-6.602, 3.978, 10.516], [-2.204, 4.013, 10.52], [-10.999, 3.97, 10.479], [-7.698, 8.355, 10.529], [-3.301, 8.345, 10.491], [-12.095, 8.383, 10.536], [-7.706, 4.66, 12.109], [-3.319, 4.713, 12.067], [-12.124, 4.773, 12.342], [-6.594, 0.278, 12.059], [-2.181, 0.399, 12.319], [-10.993, 0.334, 12.032], [-8.793, 1.023, 12.003], [-4.405, 0.998, 11.96], [-13.213, 1.056, 12.027], [-5.513, 5.382, 11.983], [-1.095, 5.43, 12.027], [-9.901, 5.368, 11.969], [-7.726, 7.062, 12.353], [-3.3, 7.177, 12.364], [-12.12, 7.128, 12.394], [-6.561, 2.691, 12.33], [-2.165, 2.784, 12.347], [-10.989, 2.813, 12.337], [-8.782, 3.321, 12.577], [-4.352, 3.346, 12.661], [-13.179, 3.378, 12.536], [-5.522, 7.688, 12.604], [-1.113, 7.775, 12.568], [-9.938, 7.754, 12.662], [-10.884, 9.567, 14.681], [-6.693, 8.736, 14.762], [-7.622, 12.605, 14.842], [-13.132, 12.61, 14.976], [-14.117, 7.459, 15.071], [-10.137, 14.956, 14.915], [-16.531, 10.225, 14.826], [-17.14, 13.906, 14.708], [-10.342, 12.328, 17.912], [-8.803, 9.044, 18.025], [-7.07, 5.871, 17.95], [-15.34, 13.39, 18.05], [-13.656, 10.114, 17.968], [-12.039, 6.818, 18.097], [-18.697, 11.248, 17.934], [-16.981, 7.931, 17.925], [-11.21, 9.6, 20.905], [-9.56, 6.32, 20.905], [-7.91, 11.787, 20.905], [-16.16, 10.693, 20.905], [-14.51, 7.413, 20.905], [-12.86, 12.88, 20.905], [-19.46, 8.507, 20.905], [-17.81, 13.973, 20.905], [-10.385, 12.333, 23.68], [-8.735, 9.053, 23.68], [-7.085, 5.773, 23.68], [-15.335, 13.427, 23.68], [-13.685, 10.147, 23.68], [-12.035, 6.867, 23.68], [-18.635, 11.24, 23.68], [-16.985, 7.96, 23.68]]}, "work_of_adhesion_is_capped": "The calculated work to part is larger than the metal's own work of cohesion, so the work of adhesion is the latter. The work to part is the interface's, and a margin of under about 0.1 J/m² doesn't settle which would break first.", "notes_on_the_results": {"warnings": ["The first layer's atoms have moved sideways against one another by 1.6 Å in rms, so that layer has turned or rearranged under the rest of the film, and the results are for that structure. In PET-MAD this placing takes 2.13 J/m² to part, against a median of 2.12 for all 16."]}, "run_times": ["search of a film's placings with PET-MAD (128 atoms): 112 s on 16 vCPUs (AMD EPYC).", "r²SCAN+rVV10 relaxation of a slab, 5 runs (32 to 128 atoms): 45 to 450 s each on 16 vCPUs (AMD EPYC, Intel Xeon)."]}